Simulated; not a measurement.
{"material": "amorphous Hf₀.₉Sr₀.₁O₁.₁₆N₀.₅ on GaN", "family": "amorphous insulators on GaN and silicon carbide", "design": {"channel": "GaN", "host": "Hf", "guest": "Sr", "share": 0.1, "nitrogen": 0.3}, "what": "one cell of amorphous Hf₀.₉Sr₀.₁O₁.₁₆N₀.₅", "formula": "Hf36Sr4N20O46", "method": "Quenched from the melt with the learned potential PET-MAD, which also gave the vibrations, and relaxed with its cell in r²SCAN (our DFT code). The gap with vibrations is from one snapshot, so its difference from the gap at rest is noisy. A gap is at Γ. It passes over one filled level for every 20 anions, and up to as many empty ones that are spread over fewer than ten atoms. The optical permittivity is from r²SCAN in VASP.", "check_against_measurements": {"summary": "Barriers for holes were compared with 18 photoemission values from three groups, mostly of simple oxides on GaN. A change of insulator within one group's values was 0.63 eV off, against 1.03 eV for predicting no change, but among the metal oxides alone it was hardly better than predicting no change. Barriers for electrons failed the same check (1.6 eV off, no better than no change), and oxynitrides, the interface's own dipole and the other properties are unchecked.", "properties": {"barrier for holes": {"bar": "missed, with an error in a change of 0.63 eV, where 0.5 was allowed and predicting no change gives 1.03", "least_change_taken_as_resolved": "0.65 eV"}}, "failed": {"barrier for electrons": "an error in a change of 1.63 eV, against a bar of 0.50 and 1.60 for predicting no change"}}, "known_limit": "Against 12 measured cases on GaN and SiC, ten of this method's conduction edges were within about 0.8 eV, as often high as low. MgO's was about 3 eV too low, and that of an oxide of Al and Ti 1.5 eV too high. So a change in the barrier for electrons between insulators was no better than predicting none.", "caveats": ["By our own rule, a cell is partly crystallised if its cations' strongest Bragg peak is over half a perfect crystal's. Glassy ones have 0.15 to 0.4 of it, and some lie between.", "The hybrid's gaps of these glasses can miss those of real films by about 2 eV either way. Silica's is 9.9 eV against a measured 8.9 (Afanas'ev and Stesmans, 2000), and MgO's barriers on GaN are 2.3 eV for holes and 0.1 for electrons, against a measured 1.2 and 2.8 (Supardan and colleagues, 2019)."], "quench_ps": 13.8, "partly_crystallised": false, "density_g_cm3": 8.736, "optical_permittivity_zz": 4.755, "gap_ev": {"r2scan": 3.434, "hse06": 4.264, "dielectric_dependent_pbe0": 4.692, "dielectric_dependent_pbe0_with_vibrations": 4.581}, "cations": {"Hf": {"anions_around": 5.75, "median_bond_angstrom": 2.105}, "Sr": {"anions_around": 6.5, "median_bond_angstrom": 2.614}}, "largest_force_left_ev_angstrom": 0.033, "structure_from_learned_potential": {"lattice_angstrom": [[11.373, 0.0, 0.0], [0.0, 11.373, 0.0], [0.0, 0.0, 11.373]], "sites_fractional": [["O", 0.3618, 0.3918, 0.0369], ["Hf", 0.9926, 0.2201, 0.4539], ["O", 0.596, 0.0317, 0.8648], ["O", 0.832, 0.0478, 0.8373], ["Hf", 0.4031, 0.9166, 0.3379], ["Hf", 0.1984, 0.3194, 0.6598], ["Hf", 0.7174, 0.9303, 0.7804], ["Hf", 0.8342, 0.7327, 0.3544], ["Hf", 0.9551, 0.1627, 0.7919], ["Hf", 0.7448, 0.2216, 0.6128], ["O", 0.4629, 0.5222, 0.3357], ["N", 0.4648, 0.5806, 0.5707], ["O", 0.1864, 0.1993, 0.0738], ["O", 0.0806, 0.444, 0.6483], ["O", 0.5842, 0.8609, 0.6727], ["O", 0.3043, 0.6418, 0.1069], ["O", 0.2115, 0.6677, 0.8735], ["Hf", 0.3378, 0.4734, 0.4509], ["O", 0.4874, 0.2896, 0.8202], ["O", 0.153, 0.9921, 0.1554], ["O", 0.5587, 0.6747, 0.0473], ["N", 0.7562, 0.7477, 0.1799], ["O", 0.3019, 0.0448, 0.4458], ["Hf", 0.213, 0.3321, 0.9505], ["O", 0.2104, 0.5836, 0.4768], ["N", 0.3954, 0.0492, 0.2177], ["O", 0.4363, 0.8789, 0.0526], ["O", 0.7648, 0.5853, 0.9698], ["N", 0.0676, 0.871, 0.4931], ["N", 0.7363, 0.2128, 0.2628], ["N", 0.0399, 0.6878, 0.7127], ["O", 0.5396, 0.212, 0.0774], ["Hf", 0.8844, 0.4183, 0.966], ["Hf", 0.0321, 0.1056, 0.0627], ["Hf", 0.5509, 0.148, 0.2388], ["Sr", 0.0769, 0.5295, 0.1978], ["O", 0.5632, 0.4626, 0.1308], ["N", 0.8991, 0.001, 0.1282], ["O", 0.8538, 0.47, 0.148], ["Hf", 0.8026, 0.0426, 0.2741], ["O", 0.2454, 0.8452, 0.3338], ["Hf", 0.8143, 0.3637, 0.3077], ["Sr", 0.7328, 0.1333, 0.0086], ["O", 0.7165, 0.5573, 0.3262], ["N", 0.9209, 0.5143, 0.8226], ["O", 0.3517, 0.1166, 0.9235], ["O", 0.6486, 0.3793, 0.627], ["Hf", 0.6184, 0.6515, 0.8768], ["Hf", 0.5447, 0.359, 0.9808], ["O", 0.2728, 0.7882, 0.6241], ["Hf", 0.2143, 0.0589, 0.8194], ["Hf", 0.4749, 0.1213, 0.7859], ["Hf", 0.2208, 0.9442, 0.5707], ["N", 0.5126, 0.7752, 0.2806], ["O", 0.1116, 0.9526, 0.7124], ["Hf", 0.6421, 0.9089, 0.5062], ["Hf", 0.9161, 0.9533, 0.5667], ["O", 0.7174, 0.6374, 0.7342], ["Hf", 0.314, 0.0114, 0.0662], ["N", 0.9894, 0.7708, 0.2441], ["N", 0.0834, 0.4428, 0.9835], ["Hf", 0.0851, 0.9081, 0.3042], ["Hf", 0.8716, 0.6887, 0.8166], ["O", 0.941, 0.6337, 0.4605], ["N", 0.8127, 0.914, 0.413], ["N", 0.3301, 0.0733, 0.6764], ["Hf", 0.7034, 0.5767, 0.1377], ["Hf", 0.4404, 0.7417, 0.6486], ["O", 0.7261, 0.807, 0.9053], ["O", 0.0002, 0.0761, 0.3501], ["Hf", 0.5564, 0.6547, 0.4069], ["O", 0.2581, 0.4261, 0.7977], ["O", 0.0522, 0.033, 0.9121], ["Hf", 0.1001, 0.5322, 0.8084], ["Hf", 0.4992, 0.427, 0.687], ["Sr", 0.8416, 0.493, 0.6154], ["Hf", 0.8998, 0.8226, 0.0959], ["Hf", 0.0869, 0.69, 0.5412], ["Hf", 0.592, 0.8351, 0.1388], ["N", 0.6503, 0.9972, 0.1936], ["N", 0.3698, 0.3412, 0.5796], ["N", 0.9762, 0.7671, 0.9461], ["O", 0.7352, 0.0265, 0.6078], ["Hf", 0.4242, 0.1653, 0.5147], ["O", 0.717, 0.3463, 0.9665], ["N", 0.9507, 0.1259, 0.6081], ["Hf", 0.1082, 0.8112, 0.8396], ["N", 0.2481, 0.8961, 0.9246], ["N", 0.831, 0.3096, 0.4814], ["O", 0.1585, 0.2592, 0.4911], ["O", 0.6957, 0.7329, 0.4796], ["Hf", 0.3888, 0.507, 0.1696], ["O", 0.4577, 0.7284, 0.8275], ["O", 0.8324, 0.2813, 0.7496], ["O", 0.9353, 0.234, 0.9763], ["O", 0.9863, 0.3309, 0.3013], ["Sr", 0.243, 0.2127, 0.2835], ["O", 0.5383, 0.0323, 0.4254], ["O", 0.4724, 0.8176, 0.4907], ["Hf", 0.3455, 0.746, 0.9671], ["O", 0.8584, 0.8449, 0.6948], ["O", 0.4494, 0.2462, 0.3602], ["O", 0.5322, 0.4995, 0.8522], ["O", 0.5593, 0.1643, 0.6292], ["O", 0.2667, 0.4344, 0.2792], ["N", 0.1372, 0.2226, 0.8018]]}, "structure_after_r2scan": {"lattice_angstrom": [[11.519, 0.21, -0.024], [0.21, 11.262, 0.206], [-0.024, 0.206, 11.425]], "sites_fractional": [["O", 0.3612, 0.3848, 0.0364], ["Hf", 0.9907, 0.2181, 0.4551], ["O", 0.5943, 0.027, 0.8691], ["O", 0.8248, 0.0545, 0.8292], ["Hf", 0.4032, 0.9249, 0.3434], ["Hf", 0.1974, 0.3351, 0.6589], ["Hf", 0.7152, 0.9366, 0.774], ["Hf", 0.8342, 0.7266, 0.3572], ["Hf", 0.9551, 0.1608, 0.7858], ["Hf", 0.7487, 0.2186, 0.6101], ["O", 0.459, 0.5289, 0.3283], ["N", 0.4676, 0.5794, 0.5661], ["O", 0.1835, 0.1842, 0.0754], ["O", 0.0943, 0.4818, 0.6474], ["O", 0.5898, 0.8593, 0.6695], ["O", 0.3183, 0.646, 0.1046], ["O", 0.2136, 0.6751, 0.8842], ["Hf", 0.34, 0.4714, 0.4433], ["O", 0.492, 0.2933, 0.8231], ["O", 0.1536, 0.9749, 0.1552], ["O", 0.5704, 0.6892, 0.0425], ["N", 0.7548, 0.7467, 0.1831], ["O", 0.3039, 0.0532, 0.4526], ["Hf", 0.2178, 0.3225, 0.9527], ["O", 0.2148, 0.5857, 0.4671], ["N", 0.394, 0.0538, 0.2148], ["O", 0.4344, 0.8848, 0.0509], ["O", 0.7649, 0.5807, 0.97], ["N", 0.0615, 0.8504, 0.4952], ["N", 0.7281, 0.2114, 0.2723], ["N", 0.042, 0.7001, 0.7257], ["O", 0.5441, 0.2159, 0.0767], ["Hf", 0.8862, 0.4169, 0.9695], ["Hf", 0.0317, 0.094, 0.0553], ["Hf", 0.5472, 0.1527, 0.2396], ["Sr", 0.0681, 0.5186, 0.2034], ["O", 0.5585, 0.4712, 0.1216], ["N", 0.9036, 0.9979, 0.1338], ["O", 0.8529, 0.468, 0.1491], ["Hf", 0.7994, 0.0404, 0.2737], ["O", 0.2431, 0.8636, 0.3642], ["Hf", 0.8074, 0.3624, 0.3087], ["Sr", 0.7325, 0.1313, 0.004], ["O", 0.7112, 0.5437, 0.3232], ["N", 0.9285, 0.5147, 0.827], ["O", 0.3426, 0.1288, 0.9196], ["O", 0.6481, 0.378, 0.6207], ["Hf", 0.6241, 0.6562, 0.873], ["Hf", 0.5483, 0.3659, 0.9775], ["O", 0.2809, 0.7825, 0.6269], ["Hf", 0.2202, 0.0592, 0.8038], ["Hf", 0.4749, 0.1252, 0.7908], ["Hf", 0.2143, 0.9273, 0.5534], ["N", 0.5098, 0.7828, 0.2816], ["O", 0.119, 0.9547, 0.7014], ["Hf", 0.6435, 0.9042, 0.5038], ["Hf", 0.917, 0.9471, 0.5624], ["O", 0.7242, 0.6405, 0.7348], ["Hf", 0.3081, 0.0175, 0.0644], ["N", 0.9878, 0.7603, 0.2474], ["N", 0.087, 0.4344, 0.9922], ["Hf", 0.0785, 0.8999, 0.3061], ["Hf", 0.8758, 0.6939, 0.8183], ["O", 0.9365, 0.6218, 0.4701], ["N", 0.8129, 0.9072, 0.4114], ["N", 0.3418, 0.0759, 0.6774], ["Hf", 0.7013, 0.5792, 0.1361], ["Hf", 0.4465, 0.7403, 0.6462], ["O", 0.7323, 0.808, 0.8973], ["O", 0.0057, 0.0652, 0.362], ["Hf", 0.5536, 0.652, 0.4054], ["O", 0.2549, 0.4252, 0.8048], ["O", 0.0498, 0.0249, 0.9036], ["Hf", 0.1053, 0.541, 0.8244], ["Hf", 0.502, 0.4251, 0.684], ["Sr", 0.8334, 0.4893, 0.6259], ["Hf", 0.8976, 0.8185, 0.1], ["Hf", 0.0813, 0.6629, 0.5533], ["Hf", 0.5868, 0.8431, 0.1406], ["N", 0.6525, 0.0019, 0.1921], ["N", 0.3675, 0.3434, 0.5827], ["N", 0.976, 0.7635, 0.9531], ["O", 0.7341, 0.0248, 0.5967], ["Hf", 0.4261, 0.1649, 0.521], ["O", 0.7189, 0.3464, 0.9677], ["N", 0.9404, 0.1212, 0.6066], ["Hf", 0.1047, 0.8206, 0.8473], ["N", 0.2512, 0.9046, 0.9204], ["N", 0.833, 0.3129, 0.4814], ["O", 0.1441, 0.2748, 0.4997], ["O", 0.6941, 0.7249, 0.4737], ["Hf", 0.3849, 0.4993, 0.1666], ["O", 0.4609, 0.734, 0.8249], ["O", 0.8339, 0.2859, 0.7422], ["O", 0.9352, 0.2282, 0.9726], ["O", 0.9795, 0.32, 0.2981], ["Sr", 0.2373, 0.2105, 0.289], ["O", 0.5369, 0.0335, 0.4236], ["O", 0.4766, 0.8185, 0.4904], ["Hf", 0.3521, 0.7533, 0.9626], ["O", 0.8573, 0.847, 0.6941], ["O", 0.4423, 0.2517, 0.3608], ["O", 0.5385, 0.5053, 0.8431], ["O", 0.5615, 0.1652, 0.635], ["O", 0.264, 0.4313, 0.279], ["N", 0.1325, 0.2252, 0.7915]]}, "run_times": ["r²SCAN and HSE06 on the channel's crystal in our DFT code (4 atoms): 11 s on 16 vCPUs (Intel Xeon).", "melt, quench and vibrations of the glass with PET-MAD, 6 runs (106 atoms): 1,792 to 1,857 s each on 4 vCPUs (AMD EPYC).", "r²SCAN relaxation of the glass in our DFT code, 6 runs (106 atoms): 290 to 1,511 s each on 16 vCPUs (AMD EPYC, Intel Xeon).", "levels of the glass in our DFT code, once with HSE06 and twice with dielectric-dependent PBE0, 6 runs (106 atoms): 630 to 1,438 s each on 16 vCPUs (AMD EPYC, Intel Xeon).", "melt and quench of the insulator on the channel with PET-MAD, 10 runs (282 atoms): 533 to 1,415 s each on 16 vCPUs (AMD EPYC, Intel Xeon).", "r²SCAN relaxation of the stack in our DFT code, 10 runs (372 atoms): 473 to 974 s each on 16 vCPUs (AMD EPYC, Intel Xeon)."]}